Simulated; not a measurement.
{"formula": "Ba3LaTi4O12", "space_group": "P4/mmm", "property": "relaxed structure and formation energy", "method": {"name": "r²SCAN+U (U = 1.4 eV on Ti)", "program": "dft", "known_error": "On oxides and halides with a U in our tests, it missed measured formation enthalpies by 0.03 eV per atom and volumes by 1% on average. Its competing phases and elements may have used any of our builds. Put on one zero, their energies agreed within 0.13 meV per atom in nine of ten, but about one magnetic run in fifty ended in another state."}, "notes": ["A learned potential took the relaxation's first steps, and DFT finished it. No distortion of lower symmetry was looked for, except any that an order of spins or orbitals brings, so the crystal may be unstable against one.", "The hull is built from a list of measured and predicted phases of these elements, in the same method. Most of those were relaxed by a learned potential and then loosely by DFT, which in a few left the potential's cell as it was.", "The energies of the metals with a U, and of O₂, F₂ and Cl₂, each have a shift that is fitted to measured formation enthalpies.", "The states at the Fermi level are averaged over about 0.1 eV.", "A label such as Ba1 counts that element's sites, in the structure's order.", "The formation energy is relative to bcc Ba, double hcp La, Ti's fitted energy and O₂'s fitted energy.", "Our list of phases has no other structure of this formula, so none was compared.", "r²SCAN+U can choose the wrong magnetic order, or give one to a crystal that really has none."], "caution": "Some of these results are doubtful; see the notes after them.", "structure": {"cell": {"a": 5.64, "c": 7.946}, "sites": [["Ba", "1a", 0, 0, 0], ["Ba", "1b", 0, 0, 0.5], ["Ba", "1c", 0.5, 0.5, 0], ["La", "1d", 0.5, 0.5, 0.5], ["Ti", "4i", 0, 0.5, 0.2516], ["O", "2e", 0, 0.5, 0.5], ["O", "2f", 0, 0.5, 0], ["O", "8r", 0.2555, 0.2555, 0.259]], "relaxed_in": "r²SCAN+U (U = 1.4 eV on Ti)", "before_relaxation": {"source": "a guess, made by putting other elements into another crystal's structure, and relaxing or resizing it with learned potentials", "space_group": "P4/mmm", "cell": {"a": 5.632, "c": 7.931}, "sites": [["Ba", "1a", 0, 0, 0], ["Ba", "1b", 0, 0, 0.5], ["Ba", "1c", 0.5, 0.5, 0], ["La", "1d", 0.5, 0.5, 0.5], ["Ti", "4i", 0, 0.5, 0.2513], ["O", "2e", 0, 0.5, 0.5], ["O", "2f", 0, 0.5, 0], ["O", "8r", 0.2555, 0.2555, 0.2586]]}}, "values": {"formation_energy_eV_per_atom": -3.459, "energy_above_hull_meV_per_atom": 2, "band_gap_eV": 0.0, "states_at_fermi_level_per_eV_per_atom": 0.15, "unenhanced_sommerfeld_coefficient_mJ_per_K2_per_mol_of_atoms": 0.35, "density_g_per_cm3": 6.14, "volume_Å3_per_atom": 12.64, "magnetic_order": "ferromagnetic", "kind_of_order_is_decided_in_this_method": true, "net_moment_μB_per_formula_unit": 1.0, "dimensions_of_bonding": 3, "is_polar": false, "nearest_neighbours_Å": {"Ti–O": 1.97, "La–O": 2.73, "Ba–O": 2.8}, "neighbours": {"Ba1": "12 O (4 at 2.82 and 8 at 2.90 Å) [BaO₁₂ cuboctahedron]", "Ba2": "12 O (8 at 2.80 and 4 at 2.82 Å) [BaO₁₂ cuboctahedron]", "Ba3": "12 O (4 at 2.82 and 8 at 2.83 Å) [BaO₁₂ cuboctahedron]", "La": "12 O (8 at 2.73 and 4 at 2.82 Å) [LaO₁₂ cuboctahedron]", "Ti": "6 O (1 at 1.97 and 5 at 2.00 Å) [TiO₆ octahedron]", "O1": "2 Ti at 1.97 Å (180° apart), 2 Ba at 2.82 Å and 2 La at 2.82 Å", "O2": "2 Ti at 2.00 Å (180° apart) and 4 Ba at 2.82 Å", "O3": "2 Ti at 2.00 Å (176° apart), 1 La at 2.73 Å and 3 Ba (1 at 2.80, 1 at 2.83 and 1 at 2.90 Å)"}, "shortest_distances_of_other_pairs_Å": {"Ba–Ti": 3.44, "La–Ti": 3.44, "Ti–Ti": 3.95, "Ba–Ba": 3.97, "Ba–La": 3.97}, "lowest_mixture_of_other_formulas": [{"formula": "Ba4LaTi5O15", "space_group": "C2/m", "share_of_atoms": 0.625, "formation_energy_eV_per_atom": -3.453, "structure_is_by_analogy": true}, {"formula": "Ba2LaTi3O9", "space_group": "Cmmm", "share_of_atoms": 0.375, "formation_energy_eV_per_atom": -3.476, "structure_is_by_analogy": true}], "energy_above_that_mixture_meV_per_atom": 2}, "notes_on_the_results": {"notes": ["Through its 12 O, Ba1 shares faces with 6 Ba and 8 Ti, and corners with 4 Ba and 8 La. Through its 12 O, Ba2 shares faces with 2 Ba, 4 La and 8 Ti, and corners with 12 Ba. Through its 12 O, Ba3 shares faces with 4 Ba, 2 La and 8 Ti, and corners with 12 Ba. Through its 12 O, La shares faces with 6 Ba and 8 Ti, and corners with 8 Ba and 4 La. Through its 6 O, Ti shares faces with 6 Ba and 2 La, and corners with 6 Ti (Ti–O–Ti 176 to 180°).", "The relaxed crystal is itself among the listed phases, one built by analogy with a form of Ca₃YTi₄O₁₂.", "Occupations of the d shells' natural orbitals, out of 1 for each spin, with U = 1.4 eV on Ti: Ti, majority 0.27 × 2, 0.26, 0.25, 0.24 and minority 0.27 × 2, 0.15 × 3.", "The electrons with a U may settle in several states, and this is the lowest that a search found in this cell.", "Its Fermi level lies about 0.5 eV above a gap of about 2.4 eV, with 1 electron between them for every 20 atoms.", "The crystal comes out as a metal with its U, which suits insulators: a U favours moments, and an order of charges or orbitals that would open a gap can be missed."]}, "run_times": {"relaxation_and_ground_state": ["The learned potential PET-MAD, first guess at the structure, which DFT may not use (20 atoms): 13 s on 4 vCPUs (AMD EPYC).", "r²SCAN+U single point, 8 runs (20 atoms): from 12 s (108 k-points, light settings) to 47 s (108 k-points, spin-polarised, light settings) on 4 vCPUs (AMD EPYC), summing to 3.5 min.", "r²SCAN+U single point, 14 runs: from 11 s (20 atoms, 150 k-points, spin-polarised, light settings) to 25 s (40 atoms, 90 k-points, spin-polarised, light settings) on 16 vCPUs, summing to 3.6 min.", "r²SCAN+U relaxation (20 atoms, 150 k-points, spin-polarised, 5 steps): 19 s on 16 vCPUs (AMD EPYC).", "r²SCAN+U search for the lowest filling of the orbitals (20 atoms, 18 k-points, spin-polarised, light settings): 59 s on 4 vCPUs (AMD EPYC).", "r²SCAN+U single point with band energies, 2 runs (20 atoms, 392 k-points, spin-polarised): 20 s (bands at 25 k-points) and 22 s (bands at 108 k-points) on 16 vCPUs (AMD EPYC).", "Together these used 92 vCPU-minutes."]}}